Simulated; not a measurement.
{"formula": "C15H8ClNO2", "space_group": "P-1", "property": "orbital make-up of the electronic states", "method": {"name": "r²SCAN+rVV10, with Löwdin's projections of the states", "program": "our DFT code", "known_error": "In our tests on 61 crystals, our DFT code and VASP agreed within 0.05 eV on a centre and 1 point on a share nine times in ten, but another choice of orbitals often changes a share by 10 to 60% of itself, and typically moves a centre by 0.1 eV, or by 0.3 for an early metal's d and 0.7 for a metal's p."}, "notes": ["Our DFT code projects the states on free atoms' orbitals, made orthogonal by Löwdin's method, and our own script averages over energy, so counts and shares are approximate.", "A shell's centre is the mean energy of the middle 80% of its filled states, over all its element's atoms, and its marks are the means around their 10% and 90% points. Its count includes its share of the bonds, so a formally empty shell has one too.", "Energies are from the valence-band top, and states are counted down to −12 eV. A shell may have gaps between its marks, so its centre is a mean and needn't be a level. Weight in a distant band can pull a mark far out, and the centre too.", "The shares of the highest filled and the lowest empty state are means over any states that are degenerate with them. Those within 0.3 eV can differ, since a flatter band nearby can outweigh that state.", "The rest of the states lies in shells that aren't named, such as most elements' outer s, or in no orbital, as between the atoms.", "The remaining notes are on the crystal's structure and ground state.", "In a crystal of molecules, the gap in r²SCAN+rVV10 was typically 35 to 45% narrower than by G₀W₀ in our tests."], "caution": "Some of these results are doubtful; see the notes after them.", "values": {"filled_shells": {"C 2p": {"electrons_per_atom": 2.7, "centre_eV": -5.55, "lower_mark_eV": -10.1, "upper_mark_eV": -1.5}, "H 1s": {"electrons_per_atom": 0.7, "centre_eV": -6.48, "lower_mark_eV": -10.3, "upper_mark_eV": -3.9}, "O 2p": {"electrons_per_atom": 4.4, "centre_eV": -4.89, "lower_mark_eV": -9.2, "upper_mark_eV": -1.4}, "N 2p": {"electrons_per_atom": 3.0, "centre_eV": -6.74, "lower_mark_eV": -11.1, "upper_mark_eV": -2.0}, "Cl 3p": {"electrons_per_atom": 5.1, "centre_eV": -3.89, "lower_mark_eV": -7.1, "upper_mark_eV": -2.2}}, "shares_within_0.3_eV_of_the_valence_band_top_percent": {"C 2p": 73, "O 2p": 18, "N 2p": 6, "Cl 3p": 1, "the rest": 1}, "shares_within_0.3_eV_of_the_conduction_band_bottom_percent": {"C 2p": 81, "O 2p": 10, "N 2p": 3, "Cl 3p": 1, "the rest": 5}, "shares_of_the_highest_filled_state_percent": {"C 2p": 75, "O 2p": 16, "N 2p": 6, "Cl 3p": 2, "the rest": 1}, "shares_of_the_lowest_empty_state_percent": {"C 2p": 81, "O 2p": 10, "N 2p": 3, "Cl 3p": 1, "the rest": 5}}, "structure": {"cell": {"a": 7.392, "b": 7.659, "c": 9.672, "alpha": 83.7, "beta": 84.61, "gamma": 87.49}, "sites": [["C", "2i", -0.0034, 0.48, 0.308], ["C", "2i", 0.0271, 0.4055, 0.8139], ["C", "2i", 0.028, 0.9903, 0.2884], ["C", "2i", 0.1185, 0.7583, 0.9679], ["C", "2i", 0.1176, 0.0737, 0.1689], ["C", "2i", 0.1298, 0.6399, 0.095], ["C", "2i", 0.1357, 0.8936, 0.3823], ["C", "2i", 0.1669, 0.4126, 0.3363], ["C", "2i", 0.2026, 0.3369, 0.8459], ["C", "2i", 0.2106, 0.2304, 0.9664], ["C", "2i", 0.3016, 0.5699, 0.1259], ["C", "2i", 0.3062, 0.0621, 0.1453], ["C", "2i", 0.3208, 0.456, 0.2446], ["C", "2i", 0.3241, 0.8864, 0.3565], ["C", "2i", 0.4163, 0.972, 0.2377], ["H", "2i", 0.1182, -0.0003, 0.6922], ["H", "2i", 0.0731, 0.8248, 0.477], ["H", "2i", 0.1222, 0.5554, 0.6215], ["H", "2i", 0.1825, 0.3234, 0.43], ["H", "2i", 0.3244, 0.3709, 0.7793], ["H", "2i", 0.417, 0.608, 0.0532], ["H", "2i", 0.4534, 0.3983, 0.2654], ["H", "2i", 0.4374, 0.0286, 0.7804], ["O", "2i", 0.2453, 0.8083, 0.8837], ["O", "2i", 0.3621, 0.1567, 0.0209], ["N", "2i", 0.0593, 0.1828, 0.0551], ["Cl", "2i", 0.451, 0.7651, 0.4781]], "relaxed_in": "r²SCAN+rVV10", "starting_structure": "a measured one from the Crystallography Open Database"}, "ground_state": {"method": "r²SCAN+rVV10", "program": "our DFT code", "energy_above_hull_meV_per_atom": 280, "magnetic_order": "none"}, "notes_on_the_results": {"notes": ["What a shell has below the lowest energy that is counted, as in the 2s bands of N, O and F, is left out, so its count can be short. That limit may run through a band here, so the marks and centres of C 2p, H 1s and N 2p may depend on it.", "The remaining notes are on the crystal's structure and ground state.", "Its volume ends 7% smaller than in the measured structure from which it began. The calculation leaves out thermal and zero-point expansion."]}, "run_times": {"this_property": ["Our DFT code, r²SCAN+rVV10 single point with density of states (54 atoms, 48 k-points, 384-point k-mesh for the density of states): 2.2 min on 16 vCPUs (AMD EPYC)."]}}